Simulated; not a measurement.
{"title": "Selective deposition: binding and first reactions of HfCpCl₃ [trichloro(cyclopentadienyl)hafnium] on amorphous HfO₂ with 6.7 OH per nm²", "notation": "A star marks what is bound to the surface. Cp is cyclopentadienyl.", "series": [{"series": "Selective deposition: HfCpCl₃ [trichloro(cyclopentadienyl)hafnium] on each surface", "what_changes": "the surface"}, {"series": "Selective deposition: each precursor on amorphous HfO₂ with 6.7 OH per nm²", "what_changes": "the precursor"}], "method": {"slab": "The slab was cut from a glass that the learned potential PET-MAD-S 1.6 quenched from the melt, and that r²SCAN+rVV10 relaxed to zero stress. Its lower part is held, and carries three split water molecules. That potential placed the water, and annealed the slab, and r²SCAN+rVV10 then chose among several forms. For this record DFT relaxed all but the 49 held atoms of the slab's 105 (Hf₂₈H₁₄O₆₃), in a periodic cell of 11.05 by 10.82 Å at 92° (1.19 nm²) that is 32.5 Å high.", "dft": "Plane-wave PAW DFT, with a cutoff of 540 eV (around which the plane waves fade out), the Γ point alone, Gaussian smearing of 0.01 eV and a dipole correction. Each gas is one molecule in a box, at the same cutoff. Structures were converged on r²SCAN+rVV10's own forces, to 0.03 eV/Å unless a doubt says otherwise, by our optimiser, in which a learned potential only chooses the next point. Each energy is then a single point with a search for lower electronic states, magnetic ones included. The values in HSE06-D3(BJ), optB88-vdW, rev-vdW-DF2 and ωB97M-V are such single points on r²SCAN+rVV10's structures, and not those methods' own minima or saddles.", "search_for_poses": "Poses of the whole molecule were proposed by the learned potential PET-MAD-S 1.6.0 and another learned potential, from 240 starts and by brief heating. DFT relaxed 7 of the lowest. The bound state is the lowest that stayed whole, of those and of the reactions' own starts, and a lower one may exist.", "search_for_reactions": "The sorts of reaction were chosen by rule, from the molecule's groups and the face's sites. Each was searched with the potential PET-MAD (PET-MAD-S 1.6, learned from r²SCAN without spin), with D3(BJ) added, from many docked starts at a few sites of each kind and from the lowest poses, by climbing from half-made bonds and by driving them. A second search with a learned potential proposed further paths. DFT followed the likeliest paths of the likeliest sorts, going by their tops and by how firmly their products are held. A product is its own path's, where one was joined, and a lower one may lie at another site. A saddle has a negative curvature in DFT, and was followed down on both sides. No barrier was searched for between the gas, the bound state and a path's own start. A lower path, or another reaction altogether, may exist.", "warnings": "The optimiser's points go through the program's interface for dynamics, which can warn of a trajectory's energy whenever the search jumps to an unrelated structure. A real change of electronic state at a given structure shows against its single point, and is then listed as a doubt.", "states": "All of these are r²SCAN+rVV10's, unless a key names another method. An atom's number is its place in the cell, and a bonded neighbour is any atom within about 1.3 times the sum of the covalent radii, which at a saddle can be a mere contact. Energies count from the surface before the step, with any arriving gas far away. An imaginary wavenumber is from DFT's curvature along a direction that the optimiser's model gave, so its size is a lower limit. A slab's gap and edges are those of the whole thin slab at its k-points, surface states and underside included, so they aren't the material's own. Where a molecule has no bound empty level, its LUMO is a state of its box. The dipole is the whole cell's, and is positive where its positive end is on top. Lists of vibrations hold the other atoms still, and so can give a smaller imaginary one. Positions are those of the molecule and the atoms that hold it, with the vacuum along +z."}, "known_errors": ["This method's transition states missed our check against measurements: r²SCAN+rVV10 put 18 of 19, mostly of small molecules on silicon and metals, lower against the gas than experiments do, and was off by 0.38 eV on average (76% of their mean size, or 3.7 decades in a rate at 250 °C), and rev-vdW-DF2 by 0.30 eV (59%). A second check judged r²SCAN+rVV10's mean errors by pass marks that we fixed beforehand. Its measurements are mostly of small molecules, and its desorptions mostly of weakly bound ones, near 200 K. The 55 free-energy barriers to desorption from metals were 22% off, mostly too high, which passes, but is no better than guessing one value for all (rev-vdW-DF2 was 30% off, mostly too low, and misses). Without Au and Ag r²SCAN+rVV10's error is 32%, which would miss. The 31 on bare oxides and graphite were 18% off, which passes (rev-vdW-DF2 was 29% off, and misses). The 20 prefactors of desorption were 1.5 decades off, mostly too high, which only just passes, but is no better than guessing one value for all. The 16 free-energy barriers to a first reaction on metals were 26% off, mostly too low, which misses (rev-vdW-DF2 was 26% off, mostly too low, and misses). The 14 free-energy barriers to a layer's decomposition on metals were 51% off, mostly too high, which misses, and is no better than guessing one value for all (rev-vdW-DF2 was 50% off, and misses). The worst was four times too high, in a perfect layer that left its fragments no free site, and 3 more layers gave no value. The 10 chances that a precursor reacts at a collision were 4.2 decades off, too high in 8, which misses, and is no better than guessing one value for all (rev-vdW-DF2 was 4.0 decades off, too high in 8, and misses). About half of those references are our estimates from the dose that saturates a face, whereas the calculation is for its best site. The 12 chances that H₂ or CH₄ reacts at a collision with a metal were 1.6 decades off, too high in 12, which passes (rev-vdW-DF2 was 1.0 decades off, too high in 10, and passes). The 43 full layers' densities were 27% off, which misses. On metals the outcome was right for 42 of 43 molecules that react on heating, and 18 of 27 that leave whole, which misses. Another 5 of its slowest cases hadn't ended. No rate was checked for a precursor of Mo, Ru or Hf, on a native oxide, or for any precursor on a layer.", "In r²SCAN+rVV10, 39 bound states moved by 0.02 eV on average (1% of the binding), and by 0.2 eV at most. The tops of 34 fastest reactions moved by 0.11 eV (11% of the barrier): four were lower by 0.1 to 0.5 eV, and three were higher, the worst by 0.8 and 1.2 eV. Once a slower reaction's top fell by 0.5 eV, which made it the fastest. Both searches share their potentials and their rules for sites, so they can miss the same path.", "Outside the rates, energies are electronic ones, extrapolated to no smearing, with no zero-point, thermal or entropy terms and no spin–orbit coupling. They hold for this slab and coverage, and the slab's size wasn't varied for this case.", "The face is one ideal slab, without steps, defects or impurities other than any that its description names, and it carries one such molecule in each cell.", "These are calculated steps on ideal slabs, and no forecast of whether or where a film grows, even where the methods agree. A rule that we built on such steps called 22 of 50 published cases of selective deposition rightly (44%), where always saying “no selectivity” gets 25."], "doubts": ["This is one patch of 1.2 nm² of one glass, whose sites differ from each other and from other patches'."], "binding": {"value": {"quantity": "adsorption energy, which is negative where it binds. With its sign turned it's the barrier to desorption, if none lies in the way of adsorption", "eV": {"r²SCAN+rVV10": -2.4, "HSE06-D3(BJ)": -2.55, "optB88-vdW": -2.2, "rev-vdW-DF2": -1.95, "ωB97M-V": -2.57}, "agreement": "The slab's 5 methods with dispersion agree on the sign, and span 0.62 eV, or 26% of r²SCAN+rVV10's value."}, "relaxed_poses_above_the_lowest_in_r²SCAN+rVV10_eV": "0.00, 0.00, 0.00, 0.00, 0.14, 0.14, 0.65. These are the relaxations' own energies, before any search for a lower magnetic state.", "held_by": "2 bonds between its Hf and the face's O, 1 bond between its Cl and the face's Hf and 2 hydrogen bonds between its Cl and the face's H", "shortest_distances_Å": {"its Hf to the face's O": 2.17, "its Cl to the face's Hf": 2.77, "its Cl to the face's H": 2.26}, "its_most_stretched_bond": "Hf–Cl, by 9%", "states": {"the surface alone": {"bonded_neighbours_Å": {"O100": "H101 0.97, Hf71 2.00", "O103": "H104 0.96, Hf55 2.03"}, "bader_charges_e": {"O100": -1.28, "O103": -1.26}, "gap_eV": {"r²SCAN+rVV10": 4.29, "HSE06-D3(BJ)": 5.31}, "band_edges_from_the_vacuum_eV": {"r²SCAN+rVV10": {"highest_filled": -5.69, "lowest_empty": -1.4}, "HSE06-D3(BJ)": {"highest_filled": -6.39, "lowest_empty": -1.07}}, "dipole_e_Å": 0.45}, "the free molecule": {"bonded_neighbours_Å": {"Hf106": "Cl119 2.33, Cl117 2.33, Cl118 2.33, C107 2.47, C110 2.48, C109 2.48, C108 2.48, C111 2.48"}, "bader_charges_e": {"Hf106": 2.33}, "homo_lumo_gap_eV": {"r²SCAN+rVV10": 4.69, "HSE06-D3(BJ)": 5.51}}, "the bound molecule": {"bonded_neighbours_Å": {"O100": "H101 0.96, Hf71 2.13, Hf106 2.17", "O103": "H104 0.96, Hf55 2.16, Hf106 2.17", "Hf106": "O100 2.17, O103 2.17, Cl117 2.50, Cl118 2.51, Cl119 2.55, C111 2.52, C110 2.52, C109 2.54, C107 2.55, C108 2.55"}, "bader_charges_e": {"O100": -1.28, "O103": -1.27, "Hf106": 2.48, "sum over the atoms from the gas": -0.1}, "gap_eV": {"r²SCAN+rVV10": 3.83, "HSE06-D3(BJ)": 4.91}, "dipole_e_Å": 0.26}}, "vibrations": {"method": "r²SCAN+rVV10, harmonic, with imaginary wavenumbers written as negative", "moving_atoms": "C5H7Cl3HfO2", "zero_point_energy_less_the_reactants_eV": 0.06, "wavenumbers_per_cm": [3816, 3766, 3261, 3246, 3238, 3221, 3204, 1475, 1474, 1402, 1400, 1292, 1158, 1093, 1090, 1042, 1042, 938, 922, 911, 897, 864, 861, 843, 833, 827, 623, 622, 511, 481, 415, 399, 347, 334, 291, 288, 278, 271, 261, 256, 234, 233, 205, 178, 158, 127, 125, 100, 94, 75, 67, 41, 40, 27]}, "positions_Å": "Hf55 4.18 4.75 16.69; Hf71 7.44 6.63 15.43; O100 6.23 7.55 16.91; H101 5.84 8.41 16.72; O103 5.07 5.56 18.49; H104 5.16 4.84 19.12; Hf106 6.43 7.16 19.03; C107 7.35 7.73 21.34; C108 5.96 7.56 21.50; C109 5.65 6.21 21.25; C110 6.85 5.54 20.91; C111 7.90 6.49 20.96; H112 7.89 8.66 21.43; H113 5.25 8.33 21.76; H114 4.66 5.77 21.28; H115 6.96 4.50 20.64; H116 8.94 6.30 20.71; Cl117 4.43 8.66 19.01; Cl118 7.98 9.11 18.68; Cl119 8.10 5.60 17.91"}, "reactions": [{"sort": "exchange of its C₅H₅ with the face's O–H", "equation": "O–H* + HfCpCl₃ → O–HfCl₃* + CpH", "reacting_bonds": {"where_the_path's_search_began": "at an OH bonded to one Hf, with that group's own hydrogen", "bonds_to_form": ["H104–C107", "Hf106–O103"], "bonds_to_break": ["O103–H104"], "bonds_free_to_break_or_stay": ["Hf106–C107", "Hf106–C108", "Hf106–C109", "Hf106–C110", "Hf106–C111"]}, "outcome": "One saddle was found on the path.", "values": [{"quantity": "barrier, from the bound molecule to the highest saddle", "eV": {"r²SCAN+rVV10": 1.17, "HSE06-D3(BJ)": 1.25, "optB88-vdW": 1.03, "rev-vdW-DF2": 1.04, "ωB97M-V": 1.43}, "agreement": "The slab's 5 methods with dispersion span 0.40 eV, or 34% of r²SCAN+rVV10's value."}, {"quantity": "energy of the highest saddle, from the reactants apart", "eV": {"r²SCAN+rVV10": -1.24, "HSE06-D3(BJ)": -1.31, "optB88-vdW": -1.17, "rev-vdW-DF2": -0.91, "ωB97M-V": -1.13}, "agreement": "The slab's 5 methods with dispersion agree on the sign, and span 0.40 eV, or 32% of r²SCAN+rVV10's value."}, {"quantity": "reaction energy with all the products on the surface, from the reactants apart", "eV": {"r²SCAN+rVV10": -1.73, "HSE06-D3(BJ)": -1.82, "optB88-vdW": -1.71, "rev-vdW-DF2": -1.39, "ωB97M-V": -1.81}, "agreement": "The slab's 5 methods with dispersion agree on the sign, and span 0.43 eV, or 25% of r²SCAN+rVV10's value."}, {"quantity": "reaction energy with the by-product in the gas, from the reactants apart", "eV": {"r²SCAN+rVV10": -1.42, "HSE06-D3(BJ)": -1.55, "optB88-vdW": -1.41, "rev-vdW-DF2": -1.22, "ωB97M-V": -1.45}, "agreement": "The slab's 5 methods with dispersion agree on the sign, and span 0.33 eV, or 23% of r²SCAN+rVV10's value."}, {"quantity": "desorption energy of the by-product, which includes the surface's relaxation afterwards, with no barrier searched for", "eV": {"r²SCAN+rVV10": 0.31, "HSE06-D3(BJ)": 0.27, "optB88-vdW": 0.3, "rev-vdW-DF2": 0.17, "ωB97M-V": 0.35}, "agreement": "The slab's 5 methods with dispersion agree on the sign, and span 0.18 eV, or 58% of r²SCAN+rVV10's value."}], "states": [{"state": "the path's start", "is": "a minimum", "energy_eV": -2.38, "lengths_Å": {"H104–C107": 2.42, "Hf106–O103": 2.16, "O103–H104": 0.96, "Hf106–C107": 2.58, "Hf106–C108": 2.56, "Hf106–C109": 2.51, "Hf106–C110": 2.5, "Hf106–C111": 2.54}, "bonded_neighbours_Å": {"O103": "H104 0.96, Hf55 2.16, Hf106 2.16", "H104": "O103 0.96", "Hf106": "O103 2.16, O100 2.17, C110 2.50, C109 2.51, C111 2.54, C108 2.56, C107 2.58, Cl118 2.50, Cl119 2.52, Cl117 2.54", "C107": "H112 1.08, C111 1.41, C108 1.41, Hf106 2.58", "C108": "H113 1.08, C109 1.41, C107 1.41, Hf106 2.56", "C109": "H114 1.08, C108 1.41, C110 1.41, Hf106 2.51", "C110": "H115 1.08, C111 1.41, C109 1.41, Hf106 2.50", "C111": "H116 1.08, C107 1.41, C110 1.41, Hf106 2.54"}, "bader_charges_e": {"O103": -1.28, "H104": 0.58, "Hf106": 2.48, "C107": -0.15, "C108": -0.14, "C109": -0.15, "C110": -0.15, "C111": -0.14, "sum over the atoms from the gas": -0.1}, "gap_eV": {"r²SCAN+rVV10": 3.83, "HSE06-D3(BJ)": 4.91}, "dipole_e_Å": 0.27, "other_bonds_since_the_reactants": "Hf71–Cl117 and O100–Hf106 formed"}, {"state": "the saddle", "is": "a saddle", "energy_eV": -1.24, "lengths_Å": {"H104–C107": 1.31, "Hf106–O103": 1.98, "O103–H104": 1.35, "Hf106–C107": 3.49, "Hf106–C108": 3.24, "Hf106–C109": 2.65, "Hf106–C110": 2.64, "Hf106–C111": 3.22}, "angles_deg": {"O103–H104–C107": 162, "Hf106–C107–H104": 43, "H104–O103–Hf106": 106, "C107–Hf106–O103": 48, "C108–Hf106–O103": 63, "C109–Hf106–O103": 87, "C110–Hf106–O103": 87, "C111–Hf106–O103": 63}, "imaginary_wavenumber_per_cm": 964, "bonded_neighbours_Å": {"O103": "Hf106 1.98, Hf55 2.08", "H104": "C107 1.31", "Hf106": "O103 1.98, O100 2.08, Cl119 2.46, Cl118 2.46, Cl117 2.52, C110 2.64, C109 2.65", "C107": "H112 1.08, H104 1.31, C108 1.44, C111 1.44", "C108": "H113 1.08, C109 1.38, C107 1.44", "C109": "H114 1.08, C108 1.38, C110 1.44, Hf106 2.65", "C110": "H115 1.08, C111 1.38, C109 1.44, Hf106 2.64", "C111": "H116 1.08, C110 1.38, C107 1.44"}, "bader_charges_e": {"O103": -1.27, "H104": 0.4, "Hf106": 2.56, "C107": -0.19, "C108": -0.04, "C109": -0.18, "C110": -0.19, "C111": -0.03}, "gap_eV": {"r²SCAN+rVV10": 3.8, "HSE06-D3(BJ)": 4.61}, "dipole_e_Å": 0.09, "other_bonds_since_the_reactants": "Hf71–Cl117 and O100–Hf106 formed"}, {"state": "the path's end", "is": "a minimum", "energy_eV": -1.73, "lengths_Å": {"H104–C107": 1.09, "Hf106–O103": 1.9, "O103–H104": 2.47, "Hf106–C107": 3.54, "Hf106–C108": 3.22, "Hf106–C109": 2.78, "Hf106–C110": 2.75, "Hf106–C111": 3.18}, "bonded_neighbours_Å": {"O103": "Hf106 1.90, Hf55 2.03", "H104": "C107 1.09", "Hf106": "O103 1.90, O100 2.06, Cl118 2.47, Cl117 2.52, Cl119 2.53, C110 2.75, C109 2.78", "C107": "H104 1.09, H112 1.10, C111 1.49, C108 1.49", "C108": "H113 1.08, C109 1.36, C107 1.49", "C109": "H114 1.08, C108 1.36, C110 1.47, Hf106 2.78", "C110": "H115 1.08, C111 1.36, C109 1.47, Hf106 2.75", "C111": "H116 1.08, C110 1.36, C107 1.49"}, "bader_charges_e": {"O103": -1.26, "H104": 0.08, "Hf106": 2.56, "C107": 0.01, "C108": -0.04, "C109": -0.13, "C110": -0.14, "C111": -0.04}, "gap_eV": {"r²SCAN+rVV10": 3.05, "HSE06-D3(BJ)": 4.1}, "dipole_e_Å": 0.56, "other_bonds_since_the_reactants": "Hf71–Cl117 and O100–Hf106 formed"}, {"state": "the surface after the step", "is": "a minimum", "lengths_Å": {"Hf106–O103": 1.86}, "bonded_neighbours_Å": {"O103": "Hf106 1.86, Hf55 2.04", "Hf106": "O103 1.86, O100 2.12, Cl119 2.35, Cl118 2.45, Cl117 2.47"}, "bader_charges_e": {"O103": -1.24, "Hf106": 2.53}, "gap_eV": {"r²SCAN+rVV10": 4.31, "HSE06-D3(BJ)": 5.41}, "band_edges_from_the_vacuum_eV": {"r²SCAN+rVV10": {"highest_filled": -6.95, "lowest_empty": -2.65}, "HSE06-D3(BJ)": {"highest_filled": -7.66, "lowest_empty": -2.25}}, "dipole_e_Å": -0.38, "other_bonds_since_the_reactants": "Hf71–Cl117 and O100–Hf106 formed"}, {"state": "the leaving gas", "is": "a molecule of C₅H₆", "lengths_Å": {"H104–C107": 1.1}, "bonded_neighbours_Å": {"H104": "C107 1.10", "C107": "H104 1.10, H112 1.10, C108 1.50, C111 1.50", "C108": "H113 1.08, C109 1.35, C107 1.50", "C109": "H114 1.08, C108 1.35, C110 1.46", "C110": "H115 1.08, C111 1.35, C109 1.46", "C111": "H116 1.08, C110 1.35, C107 1.50"}, "bader_charges_e": {"H104": 0.03, "C107": 0.02, "C108": -0.05, "C109": -0.04, "C110": -0.04, "C111": -0.05}, "homo_lumo_gap_eV": {"r²SCAN+rVV10": 4.15, "HSE06-D3(BJ)": 5.0}}], "vibrations_at_its_top": {"method": "r²SCAN+rVV10, harmonic, with imaginary wavenumbers written as negative", "moving_atoms": "C5H7Cl3HfO2", "zero_point_energy_less_the_reactants_eV": -0.12, "wavenumbers_per_cm": [3757, 3224, 3214, 3205, 3195, 3180, 1501, 1481, 1420, 1401, 1357, 1279, 1130, 1087, 1082, 1034, 1005, 997, 955, 907, 885, 861, 850, 845, 792, 755, 668, 629, 602, 552, 503, 407, 326, 309, 302, 278, 266, 257, 241, 204, 195, 159, 146, 128, 123, 105, 94, 82, 79, 72, 47, 45, 29, -971]}, "positions_Å": {"the saddle": "Hf55 4.16 4.72 16.79; Hf71 7.44 6.64 15.40; O100 6.17 7.73 16.81; O103 4.98 5.55 18.50; H104 4.89 4.91 19.70; Hf106 6.09 7.16 18.81; C107 5.04 4.62 20.97; C108 6.48 4.71 20.90; C109 6.85 6.03 21.08; C110 5.66 6.79 21.38; C111 4.58 5.93 21.37; H112 4.49 3.70 21.13; H113 7.15 3.90 20.63; H114 7.86 6.42 21.08; H115 5.63 7.84 21.64; H116 3.54 6.20 21.51; Cl117 8.07 5.87 17.95; Cl118 4.15 8.66 18.96; Cl119 7.52 9.02 19.52", "the surface after the step": "Hf55 4.15 4.71 16.80; Hf71 7.47 6.63 15.39; O100 6.60 7.70 17.01; O103 4.93 5.45 18.53; Hf106 6.22 6.75 18.87; Cl117 8.15 5.51 17.95; Cl118 4.84 8.76 19.11; Cl119 6.96 6.66 21.09"}}, {"sort": "scission of its Hf–Cl bond", "equation": "HfCpCl₃ → Hf(C₅H₅)Cl₂* + Cl*", "reacting_bonds": {"where_the_path's_search_began": "with the molecule's Hf brought to an OH bonded to one Hf, and its Cl to a Hf atom bonded to six O", "bonds_to_form": ["Hf106–O100", "Cl118–Hf73"], "bonds_to_break": ["Hf106–Cl118"]}, "outcome": "One saddle was found on the path.", "values": [{"quantity": "barrier, from the bound molecule to the highest saddle", "eV": {"r²SCAN+rVV10": 0.69, "HSE06-D3(BJ)": 0.68, "optB88-vdW": 0.69, "rev-vdW-DF2": 0.69, "ωB97M-V": 0.72}, "agreement": "The slab's 5 methods with dispersion span 0.04 eV, or 6% of r²SCAN+rVV10's value."}, {"quantity": "energy of the highest saddle, from the reactants apart", "eV": {"r²SCAN+rVV10": -1.72, "HSE06-D3(BJ)": -1.87, "optB88-vdW": -1.51, "rev-vdW-DF2": -1.26, "ωB97M-V": -1.85}, "agreement": "The slab's 5 methods with dispersion agree on the sign, and span 0.61 eV, or 35% of r²SCAN+rVV10's value."}, {"quantity": "reaction energy with all the products on the surface, from the reactants apart", "eV": {"r²SCAN+rVV10": -2.12, "HSE06-D3(BJ)": -2.33, "optB88-vdW": -1.94, "rev-vdW-DF2": -1.69, "ωB97M-V": -2.25}, "agreement": "The slab's 5 methods with dispersion agree on the sign, and span 0.64 eV, or 30% of r²SCAN+rVV10's value."}], "states": [{"state": "the saddle", "is": "a saddle", "energy_eV": -1.72, "lengths_Å": {"Hf106–O100": 2.07, "Cl118–Hf73": 2.87, "Hf106–Cl118": 3.63}, "angles_deg": {"Cl118–Hf106–O100": 63, "Hf106–Cl118–Hf73": 110}, "imaginary_wavenumber_per_cm": 68, "bonded_neighbours_Å": {"Hf73": "O59 2.00, O76 2.07, O63 2.09, O77 2.15, O67 2.25, O66 2.29, Cl118 2.87", "O100": "H101 0.97, Hf106 2.07, Hf71 2.16", "Hf106": "O103 2.06, O100 2.07, C107 2.46, C111 2.46, C108 2.53, C110 2.54, C109 2.58, Cl117 2.46, Cl119 2.53", "Cl118": "Hf73 2.87"}, "bader_charges_e": {"Hf73": 2.69, "O100": -1.3, "Hf106": 2.49, "Cl118": -0.78, "sum over the atoms from the gas": -0.13}, "gap_eV": {"r²SCAN+rVV10": 3.23, "HSE06-D3(BJ)": 4.3}, "dipole_e_Å": 0.52, "other_bonds_since_the_reactants": "Hf71–Cl119 and O103–Hf106 formed"}, {"state": "the path's end", "is": "a minimum", "energy_eV": -2.12, "lengths_Å": {"Hf106–O100": 2.04, "Cl118–Hf73": 2.6, "Hf106–Cl118": 5.77}, "bonded_neighbours_Å": {"Hf73": "O59 2.03, O63 2.05, O76 2.06, O77 2.19, O66 2.22, O67 2.36, Cl118 2.60", "O100": "H101 0.99, Hf106 2.04, Hf71 2.20", "Hf106": "O100 2.04, O103 2.05, Cl117 2.46, Cl119 2.52, C111 2.47, C107 2.48, C110 2.51, C108 2.52, C109 2.55", "Cl118": "Hf73 2.60"}, "bader_charges_e": {"Hf73": 2.69, "O100": -1.32, "Hf106": 2.49, "Cl118": -0.77, "sum over the atoms from the gas": -0.11}, "gap_eV": {"r²SCAN+rVV10": 3.12, "HSE06-D3(BJ)": 4.18}, "dipole_e_Å": 0.59, "other_bonds_since_the_reactants": "Hf71–Cl119 and O103–Hf106 formed"}]}, {"sort": "exchange of its Cl with the face's O–H", "equation": "O–H* + HfCpCl₃ → O–Hf(C₅H₅)Cl₂* + HCl", "outcome": "DFT joined no sound path from the reactants to the product. Nor did it find a saddle near the proposed top.", "doubts": ["Some of these results are doubtful; see the notes after them."], "values": [{"quantity": "barrier, from the bound molecule to the constrained top", "eV": {"r²SCAN+rVV10": 1.2, "HSE06-D3(BJ)": 1.14, "optB88-vdW": 1.01, "rev-vdW-DF2": 1.0, "ωB97M-V": 1.4}, "agreement": "The slab's 5 methods with dispersion span 0.40 eV, or 33% of r²SCAN+rVV10's value."}, {"quantity": "energy of the constrained top, from the reactants apart", "eV": {"r²SCAN+rVV10": -1.21, "HSE06-D3(BJ)": -1.41, "optB88-vdW": -1.19, "rev-vdW-DF2": -0.95, "ωB97M-V": -1.17}, "agreement": "The slab's 5 methods with dispersion agree on the sign, and span 0.46 eV, or 38% of r²SCAN+rVV10's value."}, {"quantity": "reaction energy with the by-product in the gas, from the reactants apart", "eV": {"r²SCAN+rVV10": -1.07, "HSE06-D3(BJ)": -1.26, "optB88-vdW": -1.05, "rev-vdW-DF2": -0.85, "ωB97M-V": -1.18}, "agreement": "The slab's 5 methods with dispersion agree on the sign, and span 0.41 eV, or 38% of r²SCAN+rVV10's value."}], "states": [{"state": "the constrained top", "lengths_Å": {"H101–Cl118": 1.4, "Hf106–O100": 1.96, "O100–H101": 1.48, "Hf106–Cl118": 3.82}, "bonded_neighbours_Å": {"O100": "Hf106 1.96, Hf71 2.03", "H101": "Cl118 1.40", "Hf106": "O100 1.96, O103 2.23, Cl119 2.45, Cl117 2.45, C110 2.51, C109 2.53, C111 2.53, C107 2.53, C108 2.56", "Cl118": "H101 1.40"}, "bader_charges_e": {"O100": -1.27, "H101": 0.45, "Hf106": 2.45, "Cl118": -0.54}, "gap_eV": {"r²SCAN+rVV10": 4.19, "HSE06-D3(BJ)": 5.09}, "dipole_e_Å": -0.06}, {"state": "the surface after the step", "is": "a minimum", "lengths_Å": {"Hf106–O100": 1.9, "H101–O103": 0.97, "O100–H101": 3.74}, "bonded_neighbours_Å": {"O100": "Hf106 1.90, Hf71 2.02", "H101": "O103 0.97", "O103": "H101 0.97, Hf106 2.15, Hf55 2.21", "Hf106": "O100 1.90, O103 2.15, C111 2.51, C107 2.52, C110 2.52, C108 2.53, C109 2.56, Cl117 2.52, Cl119 2.56"}, "bader_charges_e": {"O100": -1.26, "H101": 0.58, "O103": -1.29, "Hf106": 2.46}, "gap_eV": {"r²SCAN+rVV10": 4.14, "HSE06-D3(BJ)": 5.21}, "band_edges_from_the_vacuum_eV": {"r²SCAN+rVV10": {"highest_filled": -5.9, "lowest_empty": -1.76}, "HSE06-D3(BJ)": {"highest_filled": -6.57, "lowest_empty": -1.36}}, "dipole_e_Å": 0.3, "other_bonds_since_the_reactants": "Hf71–Cl117 and O103–Hf106 formed"}], "notes_on_the_results": {"doubts": ["Its top is no saddle, but a structure on the way that stands in for one, so it's rough."]}}], "rates": {"about": "Rates are by transition-state theory, from each named method's energies on r²SCAN+rVV10's structures, with a value for each temperature. The spread is the range of the methods' logarithms. rev-vdW-DF2 and optB88-vdW are close kin, so their agreement shows little. Gases are ideal, with their translation, rigid rotation, symmetry number and spin. Calculated vibrations are r²SCAN+rVV10's harmonic ones, of the whole molecule and of the surface's light atoms that it engages. A small imaginary one counts as real, and any under 50 cm⁻¹ is raised to that. Estimated vibrations come from a rule of ours, which turns a gas's rigid motions into soft vibrations and is fitted to calculated ones, so their prefactors are only typical ones. On 919 calculated states, most of them outside that fit, it misses the free energy's thermal part by 12% on average (about 13-fold in a rate at 280 °C), and by far more with bulky ligands, so it's shifted to match a like calculated state where there is one. Every site is taken to cover 0.2 nm², to match the calculated one, to ignore its neighbours and to trap each molecule that strikes it while it's empty. Desorption follows from that by detailed balance. “At once” marks a constant over kT/h, about 10¹³ s⁻¹, where this theory fails and no spread is given. A reaction's rate is how fast an unreacted site is converted for good, if that were its only reaction. A product can fall back until its by-product leaves, or until a further step uses it up, which is assumed to take a second. Only the time that a site spends unreacted is counted, so a rate can exceed that step's. The rate includes the wait for a molecule, so it can't exceed the collisions, and methods that all reach that limit may still differ on the barrier. Tunnelling, other conformers and a weakly bound molecule's free gliding are left out, so the spread isn't the whole error. These are single steps on an ideal face, and not rates of growth.", "celsius": [150, 250, 350, 450], "gas_pressure_Pa": 10, "log10_collisions_with_a_site_per_second": [4.1, 4.1, 4.1, 4.0], "the_whole_molecule": {"vibrations": "calculated", "entropy_of_adsorption_J_per_mol_K_at_250_C_and_1_bar": -217, "desorption": {"log10_prefactor_per_second_at_250_C": 19.2, "arrhenius_activation_energy_eV_at_250_C": {"r²SCAN+rVV10": 2.27, "rev-vdW-DF2": 1.82, "optB88-vdW": 2.07, "HSE06-D3(BJ)": 2.42, "ωB97M-V": 2.44}, "log10_rate_constant_per_second": {"r²SCAN+rVV10": [-7.9, -2.7, 0.8, 3.3], "rev-vdW-DF2": [-2.5, 1.7, 4.5, 6.5], "optB88-vdW": [-5.5, -0.7, 2.4, 4.7], "HSE06-D3(BJ)": [-9.7, -4.1, -0.4, 2.3], "ωB97M-V": [-9.8, -4.3, -0.5, 2.2], "spread": [7.3, 6.0, 5.0, 4.3]}}, "log10_share_of_sites_taken_if_it_did_not_react": {"r²SCAN+rVV10": [0.0, 0.0, 0.0, -0.1], "rev-vdW-DF2": [0.0, 0.0, -0.6, -2.5], "optB88-vdW": [0.0, 0.0, 0.0, -0.8], "HSE06-D3(BJ)": [0.0, 0.0, 0.0, 0.0], "ωB97M-V": [0.0, 0.0, 0.0, 0.0], "spread": [0.0, 0.0, 0.6, 2.5]}}, "reactions": [{"equation": "O–H* + HfCpCl₃ → O–HfCl₃* + CpH", "vibrations": "calculated", "over_its_transition_state_from_the_bound_molecule": {"log10_prefactor_per_second_at_250_C": 13.4, "arrhenius_activation_energy_eV_at_250_C": {"r²SCAN+rVV10": 1.01, "rev-vdW-DF2": 0.88, "optB88-vdW": 0.88, "HSE06-D3(BJ)": 1.09, "ωB97M-V": 1.28}, "log10_rate_constant_per_second": {"r²SCAN+rVV10": [1.4, 3.7, 5.3, 6.4], "rev-vdW-DF2": [2.9, 4.9, 6.3, 7.3], "optB88-vdW": [3.0, 5.0, 6.3, 7.3], "HSE06-D3(BJ)": [0.5, 2.9, 4.6, 5.8], "ωB97M-V": [-1.8, 1.1, 3.1, 4.5], "spread": [4.8, 3.9, 3.2, 2.8]}}, "log10_reverse_rate_constant_per_second": {"r²SCAN+rVV10": [7.9, 8.8, 9.3, 9.8], "rev-vdW-DF2": [8.0, 8.8, 9.4, 9.8], "optB88-vdW": [7.3, 8.2, 8.9, 9.4], "HSE06-D3(BJ)": [7.7, 8.6, 9.2, 9.6], "ωB97M-V": [5.7, 7.0, 7.8, 8.5], "spread": [2.3, 1.8, 1.6, 1.3]}, "desorption_of_its_by_product": "at once", "log10_chance_that_a_colliding_molecule_reacts_before_it_leaves": {"r²SCAN+rVV10": [0.0, 0.0, 0.0, 0.0], "rev-vdW-DF2": [0.0, 0.0, 0.0, -0.1], "optB88-vdW": [0.0, 0.0, 0.0, 0.0], "HSE06-D3(BJ)": [0.0, 0.0, 0.0, 0.0], "ωB97M-V": [0.0, 0.0, 0.0, 0.0], "spread": [0.0, 0.0, 0.0, 0.1]}, "log10_rate_per_site_per_second_if_it_were_the_only_reaction": {"r²SCAN+rVV10": [1.4, 3.6, 4.0, 4.0], "rev-vdW-DF2": [2.9, 4.0, 4.0, 4.0], "optB88-vdW": [3.0, 4.0, 4.1, 4.0], "HSE06-D3(BJ)": [0.5, 2.9, 3.9, 4.0], "ωB97M-V": [-1.8, 1.1, 3.1, 3.9], "spread": [4.8, 2.9, 1.0, 0.1]}}, {"equation": "HfCpCl₃ → Hf(C₅H₅)Cl₂* + Cl*", "note": "By r²SCAN+rVV10 at 150 °C its product mostly falls back, so its rate rests on the assumed further step, and would be higher if that is quicker.", "vibrations": "calculated", "over_its_transition_state_from_the_bound_molecule": {"log10_prefactor_per_second_at_250_C": 12.5, "log10_rate_constant_per_second": {"r²SCAN+rVV10": [4.5, 6.1, 7.1, 7.8], "rev-vdW-DF2": [4.5, 6.0, 7.1, 7.8], "optB88-vdW": [4.5, 6.0, 7.1, 7.8], "HSE06-D3(BJ)": [4.6, 6.1, 7.1, 7.9], "ωB97M-V": [4.1, 5.7, 6.8, 7.6], "spread": [0.5, 0.4, 0.3, 0.3]}}, "log10_rate_per_site_per_second_if_it_were_the_only_reaction": {"r²SCAN+rVV10": [-3.4, -2.8, -2.4, -2.2], "rev-vdW-DF2": [-3.0, -2.5, -2.7, -4.4], "optB88-vdW": [-3.1, -2.6, -2.2, -2.7], "HSE06-D3(BJ)": [-2.7, -2.3, -2.0, -1.7], "ωB97M-V": [-3.8, -3.1, -2.7, -2.4], "spread": [1.1, 0.8, 0.7, 2.7]}}, {"equation": "O–H* + HfCpCl₃ → O–Hf(C₅H₅)Cl₂* + HCl", "note": "A constrained structure stands in for its transition state, so its rate is rough.", "vibrations": "calculated and estimated", "over_its_transition_state_from_the_bound_molecule": {"log10_prefactor_per_second_at_250_C": 12.5, "log10_rate_constant_per_second": {"r²SCAN+rVV10": [-0.9, 1.7, 3.4, 4.7], "rev-vdW-DF2": [1.5, 3.6, 5.0, 6.1], "optB88-vdW": [1.3, 3.5, 4.9, 6.0], "HSE06-D3(BJ)": [-0.3, 2.2, 3.8, 5.0], "ωB97M-V": [-3.3, -0.3, 1.8, 3.3], "spread": [4.8, 3.9, 3.2, 2.8]}}, "log10_rate_per_site_per_second_if_it_were_the_only_reaction": {"r²SCAN+rVV10": [-0.9, 1.7, 3.3, 3.9], "rev-vdW-DF2": [1.5, 3.5, 3.9, 3.5], "optB88-vdW": [1.3, 3.4, 4.0, 4.0], "HSE06-D3(BJ)": [-0.3, 2.2, 3.6, 4.0], "ωB97M-V": [-3.3, -0.3, 1.8, 3.2], "spread": [4.8, 3.8, 2.2, 0.8]}}]}, "run_times": ["placing of the adsorbate's starts, by geometry alone: 2 s on 4 vCPUs (AMD EPYC).", "relaxations with a learned potential, and not DFT, 2 runs (119 atoms): 2 to 53 s each on one shared H100.", "anneals by molecular dynamics, and relaxations with a learned potential, and not DFT, 4 runs (108 to 119 atoms): 21 to 61 s each on one shared H100.", "search for poses with the learned potential PET-MAD-S 1.6.0 and D3 (119 atoms): 931 s on 16 vCPUs (AMD EPYC).", "r²SCAN+rVV10 relaxation, with the learned potential PET-MAD choosing the steps, 15 runs (105 to 119 atoms): 46 to 561 s each on 16 vCPUs (AMD EPYC, Intel Xeon).", "r²SCAN+rVV10 single point, with a search for lower electronic states, 17 runs (105 to 119 atoms): 84 to 856 s each on 16 vCPUs (AMD EPYC, Intel Xeon).", "r²SCAN+rVV10 relaxation of a molecule in the DFT code, with the learned potential PET-MAD choosing the steps, 3 runs (2 to 14 atoms): 16 to 104 s each on 8 vCPUs (AMD EPYC, Intel Xeon).", "r²SCAN+rVV10 single point of a molecule in the DFT code, with a search for lower electronic states, 3 runs (2 to 14 atoms): 16 to 130 s each on 8 vCPUs (AMD EPYC, Intel Xeon).", "search for the step's paths with the learned potential PET-MAD and D3(BJ), 3 runs (119 atoms): 4,000 to 5,728 s each on 16 vCPUs (Intel Xeon).", "first guesses at the step's saddles with the learned potential PET-MAD and D3(BJ), 3 runs (119 atoms): 366 to 423 s each on 16 vCPUs (AMD EPYC).", "searches for saddles and their ends with a learned potential, and not DFT, 9 runs (119 atoms): 36 to 383 s each on one shared H100.", "turning groups about their bonds, with no energies, 3 runs: 2 s each on 4 vCPUs (Intel Xeon).", "checks of the proposed structures with the learned potential PET-MAD and D3(BJ), 3 runs (119 atoms): 228 to 351 s each on 8 vCPUs (AMD EPYC).", "r²SCAN+rVV10 search for saddles and their ends in the DFT code, with the learned potential PET-MAD choosing the steps, 3 runs (119 atoms): 629 to 6,601 s each on 32 vCPUs (AMD EPYC).", "rev-vdW-DF2 single point of a molecule in the DFT code, with a search for lower electronic states, 3 runs (2 to 14 atoms): 17 to 131 s each on 8 vCPUs (AMD EPYC, Intel Xeon).", "optB88-vdW single point of a molecule in the DFT code, with a search for lower electronic states, 3 runs (2 to 14 atoms): 17 to 129 s each on 8 vCPUs (AMD EPYC, Intel Xeon).", "HSE06-D3(BJ) single point of a molecule in the DFT code, with a search for lower electronic states (14 atoms): 14 s on one H100.", "ωB97M-V single point of a molecule in the DFT code, with a search for lower electronic states (14 atoms): 28 s on one H100.", "rev-vdW-DF2 single point, with a search for lower electronic states, 4 runs (105 to 119 atoms): 45 to 85 s each on 16 vCPUs (AMD EPYC).", "optB88-vdW single point, with a search for lower electronic states, 4 runs (105 to 119 atoms): 53 to 123 s each on 16 vCPUs (AMD EPYC, Intel Xeon).", "HSE06-D3(BJ) single point, with a search for lower electronic states (105 atoms): 22 s on one H200.", "ωB97M-V single point, with a search for lower electronic states (105 atoms): 43 s on one H200.", "rev-vdW-DF2 single points on 3 structures in the DFT code, with a search for lower electronic states (119 atoms): 628 s on 16 vCPUs (Intel Xeon).", "optB88-vdW single points on 3 structures in the DFT code, with a search for lower electronic states (119 atoms): 182 s on 16 vCPUs (AMD EPYC).", "HSE06-D3(BJ) single points on 3 structures in the DFT code, with a search for lower electronic states (119 atoms): 65 s on one H100.", "ωB97M-V single points on 3 structures in the DFT code, with a search for lower electronic states (119 atoms): 153 s on one H100.", "search for the lowest product with the learned potential PET-MAD and D3(BJ) (119 atoms): 562 s on 16 vCPUs (AMD EPYC).", "r²SCAN+rVV10 search near a path's top in the DFT code, with the learned potential PET-MAD choosing the steps (119 atoms): 557 s on 16 vCPUs (AMD EPYC).", "HSE06-D3(BJ) single point, with a search for lower electronic states, 3 runs (117 to 119 atoms): 548 to 729 s each on 16 vCPUs (AMD EPYC, Intel Xeon).", "ωB97M-V single point, with a search for lower electronic states, 3 runs (117 to 119 atoms): 2,461 to 4,970 s each on 16 vCPUs (AMD EPYC, Intel Xeon).", "HSE06-D3(BJ) single point of a molecule in the DFT code, with a search for lower electronic states, 2 runs (2 to 11 atoms): 18 to 209 s each on 8 vCPUs (AMD EPYC, Intel Xeon).", "ωB97M-V single point of a molecule in the DFT code, with a search for lower electronic states, 2 runs (2 to 11 atoms): 32 to 242 s each on 8 vCPUs (AMD EPYC, Intel Xeon).", "rev-vdW-DF2 single points on 4 structures in the DFT code, with a search for lower electronic states (119 atoms): 274 s on 16 vCPUs (Intel Xeon).", "optB88-vdW single points on 4 structures in the DFT code, with a search for lower electronic states (119 atoms): 218 s on 16 vCPUs (AMD EPYC).", "HSE06-D3(BJ) single points on 4 structures in the DFT code, with a search for lower electronic states (119 atoms): 88 s on one H100.", "ωB97M-V single points on 4 structures in the DFT code, with a search for lower electronic states (119 atoms): 193 s on one H100.", "r²SCAN+rVV10 force constants by finite differences in the DFT code, 19 runs (105 to 119 atoms): 387 to 2,398 s each on 16 vCPUs (AMD EPYC, Intel Xeon).", "r²SCAN+rVV10 force constants by finite differences in the DFT code, 2 runs (11 to 14 atoms): 839 to 1,217 s each on 8 vCPUs (Intel Xeon)."]}